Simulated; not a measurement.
{"formula": "La2Pt4CuGe3", "space_group": "P-4m2", "property": "orbital make-up of the electronic states", "method": {"name": "r²SCAN, with Löwdin's projections of the states", "program": "our DFT code", "known_error": "In our tests on 61 crystals, our DFT code and VASP agreed within 0.05 eV on a centre and 1 point on a share nine times in ten, but another choice of orbitals often changes a share by 10 to 60% of itself, and typically moves a centre by 0.1 eV, or by 0.3 for an early metal's d and 0.7 for a metal's p."}, "notes": ["Our DFT code projects the states on free atoms' orbitals, made orthogonal by Löwdin's method, and our own script averages over energy, so counts and shares are approximate.", "A shell's centre is the mean energy of the middle 80% of its filled states, over all its element's atoms, and its marks are the means around their 10% and 90% points. Its count includes its share of the bonds, so a formally empty shell has one too.", "Energies are from the Fermi level, and states are counted down to −12 eV, or −17 for La 5d, Ge 4s and Ge 4p. A shell may have gaps between its marks, so its centre is a mean and needn't be a level. Weight in a distant band can pull a mark far out, and the centre too.", "Densities of states are of both spins, and are converged to about 5%, except beside narrow peaks and in dips. Those at the Fermi level are averaged over about 0.1 eV, so beside a steep edge they take in its tail.", "The rest of the states lies in shells that aren't named, such as most elements' outer s, or in no orbital, as between the atoms. Most metals' empty p shells aren't projected on, so their neighbours' counts and shares take in part of that weight.", "The d shell of La is wide enough to take in part of the neighbours' states, so its weight in the filled states and at the Fermi level can be too high.", "The f shell of La is empty in the free atom, so its count is mixed in from other states, and its weight in the filled states and at the Fermi level depends much on the projection.", "These states are calculated without spin–orbit coupling, which would split Pt 5d."], "structure": {"cell": {"a": 4.368, "c": 10.052}, "sites": [["La", "2g", 0, 0.5, 0.2594], ["Pt", "1a", 0, 0, 0], ["Pt", "1b", 0.5, 0.5, 0], ["Pt", "2g", 0, 0.5, 0.6261], ["Cu", "1c", 0.5, 0.5, 0.5], ["Ge", "1d", 0, 0, 0.5], ["Ge", "2g", 0, 0.5, 0.8704]], "relaxed_in": "r²SCAN", "starting_structure": "a calculated one from the Alexandria database"}, "values": {"filled_shells": {"La 5d": {"electrons_per_atom": 2.1, "centre_eV": -2.81, "lower_mark_eV": -7.6, "upper_mark_eV": -0.3}, "La 4f": {"electrons_per_atom": 0.2, "centre_eV": -2.19, "lower_mark_eV": -5.2, "upper_mark_eV": -0.3}, "Pt 5d": {"electrons_per_atom": 9.0, "centre_eV": -3.71, "lower_mark_eV": -5.4, "upper_mark_eV": -1.7}, "Cu 3d": {"electrons_per_atom": 9.7, "centre_eV": -2.7, "lower_mark_eV": -4.3, "upper_mark_eV": -1.6}, "Ge 4s": {"electrons_per_atom": 1.4, "centre_eV": -9.21, "lower_mark_eV": -10.5, "upper_mark_eV": -2.8}, "Ge 4p": {"electrons_per_atom": 2.9, "centre_eV": -3.72, "lower_mark_eV": -6.1, "upper_mark_eV": -0.5}}, "states_at_the_fermi_level_per_eV_per_atom": 0.41, "mean_states_per_eV_per_atom_in_ranges_from_the_fermi_level": {"−1.5 to 0 eV": 0.54, "−0.3 to 0 eV": 0.51, "0 to 0.3 eV": 0.42, "0 to 1.5 eV": 0.44}, "shares_at_the_fermi_level_percent": {"Pt 5d": 30, "Ge 4p": 26, "La 5d": 25, "La 4f": 3, "Cu 3d": 3, "Ge 4s": 2, "the rest": 11}, "states_at_the_fermi_level_per_eV_per_atom_of_its_element": {"La 5d": 0.51, "La 4f": 0.065, "Pt 5d": 0.3, "Cu 3d": 0.11, "Ge 4s": 0.03, "Ge 4p": 0.36}}, "ground_state": {"method": "r²SCAN", "program": "our DFT code", "energy_above_hull_meV_per_atom": 8, "magnetic_order": "none"}, "notes_on_the_results": {"notes": ["Within 1.5 eV of the Fermi level the density of states, per eV and atom and averaged over about 0.1 eV, is highest (0.85) at the lower end of that range. Within 1.5 eV of the Fermi level it is lowest (0.36) at −1.15 eV."]}, "run_times": {"this_property": ["Our DFT code, r²SCAN single point with density of states (10 atoms, 256 k-points, 1,575-point k-mesh for the density of states): 67 s on 16 vCPUs (AMD EPYC)."]}}